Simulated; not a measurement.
{"formula": "BaAgInSe3", "space_group": "P2_1/m", "property": "relaxed structure and formation energy", "method": {"name": "r²SCAN+rVV10", "program": "dft"}, "notes": ["A learned potential took the relaxation's first steps, and DFT finished it. No distortion of lower symmetry was looked for, except any that an order of spins or orbitals brings, so the crystal may be unstable against one.", "The hull is built from a list of measured and predicted phases of these elements, in the same method. Most of those were relaxed by a learned potential and then loosely by DFT, which in a few left the potential's cell as it was.", "In our tests the cohesive energies of 22 transition metals missed by 0.4 eV per atom on average, and a compound carries its elements' errors in proportion.", "A label such as Se1 counts that element's sites, in the structure's order.", "The formation energy is relative to fcc Ag, bcc Ba, fcc In and trigonal Se.", "Our list of phases has no other structure of this formula, so none was compared.", "r²SCAN+rVV10 puts Cu's and Ag's filled d levels too high, so such a compound's gap is typically 0.6 to 1.1 eV too narrow, and can close."], "structure": {"cell": {"a": 8.337, "b": 4.254, "c": 9.335, "beta": 105.49}, "sites": [["Ag", "2e", 0.0753, 0.25, 0.086], ["Ba", "2e", 0.2097, 0.25, 0.7594], ["In", "2e", 0.6761, 0.25, 0.6462], ["Se", "2e", 0.1059, 0.25, 0.3762], ["Se", "2e", 0.5517, 0.25, 0.3511], ["Se", "2e", 0.7353, 0.25, 0.951]], "relaxed_in": "r²SCAN+rVV10", "before_relaxation": {"source": "a calculated one from the Open Quantum Materials Database", "space_group": "P2_1/m", "cell": {"a": 8.369, "b": 4.281, "c": 9.506, "beta": 105.93}, "sites": [["Ag", "2e", 0.0757, 0.25, 0.09], ["Ba", "2e", 0.2136, 0.25, 0.7641], ["In", "2e", 0.6785, 0.25, 0.645], ["Se", "2e", 0.1021, 0.25, 0.3772], ["Se", "2e", 0.5519, 0.25, 0.3521], ["Se", "2e", 0.7344, 0.25, 0.9485]]}}, "values": {"formation_energy_eV_per_atom": -1.118, "energy_above_hull_meV_per_atom": 53, "cohesive_energy_eV_per_atom": 3.81, "band_gap_eV": 0.91, "gap_is_direct": true, "least_direct_gap_eV": 0.91, "density_g_per_cm3": 6.21, "volume_Å3_per_atom": 26.59, "magnetic_order": "none", "dimensions_of_bonding": 3, "is_polar": false, "nearest_neighbours_Å": {"Ag–Se": 2.65, "In–Se": 2.67, "Ba–Se": 3.26}, "neighbours": {"Ag": "4 Se (1 at 2.65, 2 at 2.73 and 1 at 2.78 Å) and 2 Ag at 2.76 Å [AgSe₄ tetrahedron, angles 103 to 120°]", "Ba": "7 Se at 3.26 to 3.45 Å", "In": "6 Se at 2.67 to 2.86 Å [InSe₆ octahedron, angles 83 to 98°]", "Se1": "1 Ag at 2.65 Å, 2 In at 2.84 Å and 3 Ba (2 at 3.36 and 1 at 3.45 Å)", "Se2": "3 In (1 at 2.67 and 2 at 2.86 Å) and 2 Ba at 3.26 Å", "Se3": "3 Ag (2 at 2.73 and 1 at 2.78 Å), 1 In at 2.76 Å and 2 Ba at 3.37 Å"}, "shortest_distances_of_other_pairs_Å": {"Ag–In": 3.51, "Ag–Ba": 3.52}, "lowest_mixture_of_other_formulas": [{"formula": "Ba2In2Se5", "space_group": "Pbca", "share_of_atoms": 0.75, "formation_energy_eV_per_atom": -1.519, "structure_is_from": "the Materials Project"}, {"formula": "Ag2Se", "space_group": "P2_12_12_1", "share_of_atoms": 0.25, "formation_energy_eV_per_atom": -0.125, "structure_is_from": "the Materials Project"}], "energy_above_that_mixture_meV_per_atom": 53}, "notes_on_the_results": {"notes": ["Through its 4 Se, Ag shares edges with 2 Ag, 3 Ba and 2 In, and corners with 2 Ag (Ag–Se–Ag 103°), 3 Ba and 1 In. Through its 7 Se, Ba shares faces with 2 Ba, edges with 3 Ag, 2 Ba and 4 In, and corners with 3 Ag and 6 In. Through its 6 Se, In shares edges with 2 Ag, 4 Ba and 4 In, and corners with 1 Ag and 6 Ba.", "No moments survive from a start with parallel spins.", "The band gap is direct, at Γ."], "on_the_method": {"known_error": "On compounds with a large volume per atom in our tests, it missed measured formation enthalpies by 0.06 eV per atom and volumes by 1.7% on average. Its competing phases and elements may have used any of our builds. Put on one zero, their energies agreed within 0.13 meV per atom in nine of ten, but about one magnetic run in fifty ended in another state."}}, "run_times": {"relaxation_and_ground_state": ["The learned potential PET-MAD, first guess at the structure, which DFT may not use (12 atoms): 13 s on 4 vCPUs (AMD EPYC).", "r²SCAN+rVV10 single point (12 atoms, 32 k-points, spin-polarised): 27 s on 4 vCPUs (AMD EPYC).", "r²SCAN+rVV10 single point, 2 runs (12 atoms): 10 s (120 k-points) and 17 s (144 k-points) on 16 vCPUs (AMD EPYC).", "r²SCAN+rVV10 relaxation (12 atoms, 60 k-points, 6 steps): 10 s on 16 vCPUs (AMD EPYC).", "r²SCAN+rVV10 single point with band energies (12 atoms, 72 k-points, bands at 141 k-points): 15 s on 16 vCPUs (AMD EPYC).", "r²SCAN+rVV10 single point with band energies (12 atoms, 72 k-points, bands at 5 k-points): 15 s on 4 vCPUs (AMD EPYC).", "Together these used 18 vCPU-minutes."]}}